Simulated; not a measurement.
{"formula": "K2Hg2PtCl8", "space_group": "C2/m", "property": "refractive index and optical absorption", "method": {"name": "r²SCAN+rVV10 by independent particles, moved to HSE06's gap, without excitons, local fields, phonons or spin–orbit coupling", "program": "dft", "known_error": "In our tests on 54 crystals with direct gaps over 1.2 eV, it missed the refractive index measured below the gap by 3% on average, while Abbe numbers were about a quarter too high, and absorption near the edge was often only half the measured."}, "notes": ["If p, d or f levels of Hg and Pt form a band edge, spin–orbit coupling mixes them, which can brighten a weak or forbidden transition, though not one that parity forbids, and can shrink the spread between polarisations.", "If this gap lies between the filled and the empty d levels of Pt, excitations within that shell can absorb light far below it.", "The onsets share the error of HSE06's gap. We have no test on such crystals, and in our tests on nine compounds of Pd, Pt or Ir without moments, none an oxide, fluoride or chloride, HSE06 missed the measured gap by 0.3 eV on average, either way.", "The remaining notes are on the crystal's structure and ground state.", "In our tests on compounds of Rh, Ir, Pd, Pt or Au with oxygen or a halogen, the gap in r²SCAN+rVV10 was typically 30 to 50% narrower than HSE06's, which may itself be too wide.", "With spin–orbit coupling a gap in r²SCAN+rVV10 is usually too narrow, so it needn't be nearer the real one than the gap without."], "caution": "Some of these results are doubtful; see the notes after them.", "values": {"refractive_index_at_long_wavelengths": 1.89, "electronic_permittivity": 3.58, "refractive_index_at_589_nm": 1.94, "refractive_index_at_589_nm_by_polarisation": {"at 16° from c": 1.87, "along b": 1.87, "at 34° from a": 2.07}, "birefringence_at_long_wavelengths": 0.195, "birefringence_at_589_nm": 0.204, "abbe_number": 25, "onset_of_direct_absorption_at_1_per_μm_eV": 3.5, "onset_above_band_gap_eV": 0.28, "onset_of_direct_absorption_at_10_per_μm_eV": 5.32, "direct_absorption_at_589_nm_per_μm": 0, "efficiency_of_an_ideal_solar_cell_0.5_μm_thick_by_direct_absorption_percent": 1.2}, "structure": {"cell": {"a": 11.159, "b": 6.585, "c": 9.638, "beta": 108.18}, "sites": [["K", "4i", 0.3967, 0, 0.1678], ["Hg", "4i", 0.1334, 0, 0.4032], ["Pt", "2a", 0, 0, 0], ["Cl", "4i", 0.0878, 0, 0.6911], ["Cl", "4i", 0.3539, 0, 0.5003], ["Cl", "8j", 0.1359, 0.244, 0.1331]], "relaxed_in": "r²SCAN+rVV10", "starting_structure": "a calculated one, made by putting other elements into a structure from the Materials Project or the Crystallography Open Database and relaxing it with the learned potential PET-OMat"}, "ground_state": {"method": "r²SCAN+rVV10", "program": "dft", "energy_above_hull_meV_per_atom": 12, "magnetic_order": "none"}, "notes_on_the_results": {"notes": ["Every transition is moved up by 1.06 eV, which makes the least direct gap 3.35 eV, as in HSE06. The band gap in HSE06 is 3.22 eV, and without phonons nothing is absorbed between the two.", "The transition across r²SCAN+rVV10's least direct gap, at Γ, is forbidden or nearly so: its Kane energy 2|p|²/m is under 0.01 eV. The first transition at that point whose mean Kane energy is 1 eV or more lies 1.91 eV higher.", "Some polarisation reaches 1 per μm at 3.46 eV, and at 3.73 eV all of them do, a spread of 0.27 eV. The first polarisation lies at 18° from c and the last along b, 90° apart.", "Up to 10 eV, the mean ε₂, smoothed by 0.1 eV, has peaks of 0.65 at 3.9 eV, 2.6 at 5.6 eV, 4.6 at 7.0 eV and 3.9 at 8.4 eV.", "Spin–orbit coupling, which is left out, narrows the least direct gap by 0.34 eV, and may move the onsets by as much. A solar cell's efficiency could be far from this one.", "The remaining notes are on the crystal's structure and ground state.", "The crystal's strongest bonds, judged by their lengths, formed layers before its relaxation, and now form a three-dimensional network."]}, "run_times": {"this_property": ["HSE06 single point with band energies (13 atoms, 30 k-points, bands at 8 k-points): 25 s on 16 vCPUs (Intel Xeon).", "r²SCAN+rVV10 single point with independent-particle optics (13 atoms, 63 k-points, 132 bands, k·p interpolation between the k-points): 1.7 min on 4 vCPUs (Intel Xeon).", "r²SCAN+rVV10 single point with independent-particle optics (13 atoms, 63 k-points, 1 k-point for the optics, 29 empty bands): 52 s on 4 vCPUs (Intel Xeon).", "Together these used 17 vCPU-minutes."]}}